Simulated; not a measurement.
{"formula": "Cu2FeScO4", "space_group": "P-3m1", "property": "refractive index and optical absorption", "method": {"name": "r²SCAN+U by independent particles, moved to HSE06's gap, without excitons, local fields, phonons or spin–orbit coupling", "program": "dft", "known_error": "We have no test on magnets, and in our tests on 54 other crystals with direct gaps over 1.2 eV, it missed the refractive index measured below the gap by 3% on average."}, "notes": ["In a magnet one shift for all transitions is crude, and those within an ion's own shell, which colour many such crystals, are missing. Its magnetic order, with its orbitals, has less symmetry than the given structure, and so adds to any difference between polarisations. Domains, or warmth, would average that part out.", "The onsets share the error of HSE06's gap. In our tests on 44 magnetic insulators of 3d metals, HSE06 missed the measured gap, mostly an edge of absorption, by 0.7 eV on average, and was usually too wide.", "The remaining notes are on the crystal's structure and ground state.", "r²SCAN binds monovalent Cu in oxides too weakly against divalent Cu and the metal, by about 0.1 eV for each Cu atom in our test against measurement. So it makes Cu₂O unstable against CuO and Cu, though the real one is stable.", "In our tests on oxides, the gap in r²SCAN with a U missed measured ones by 0.5 eV on average, and was about as often too wide as too narrow.", "r²SCAN+U can choose the wrong magnetic order, or give one to a crystal that really has none."], "caution": "Some of these results are doubtful; see the notes after them.", "structure": {"cell": {"a": 3.137, "c": 11.36}, "sites": [["Cu", "2d", "1/3", "2/3", 0.2467], ["Fe", "1a", 0, 0, 0], ["Sc", "1b", 0, 0, 0.5], ["O", "2d", "1/3", "2/3", 0.0865], ["O", "2d", "1/3", "2/3", 0.4075]], "relaxed_in": "r²SCAN+U (U = 2.5 eV on Fe)", "starting_structure": "a calculated one from the Open Quantum Materials Database"}, "values": {"refractive_index_at_long_wavelengths": 2.42, "electronic_permittivity": 5.84, "refractive_index_at_589_nm": 2.88, "refractive_index_at_589_nm_by_polarisation": {"across c": 2.94, "along c": 2.77}, "birefringence_at_long_wavelengths": 0.153, "birefringence_at_589_nm": 0.209, "abbe_number": null, "onset_of_direct_absorption_at_1_per_μm_eV": 2.03, "onset_above_band_gap_eV": 0.0, "onset_of_direct_absorption_at_10_per_μm_eV": 2.26, "direct_absorption_at_589_nm_per_μm": 6.6, "efficiency_of_an_ideal_solar_cell_0.5_μm_thick_by_direct_absorption_percent": 22.1}, "ground_state": {"method": "r²SCAN+U", "program": "dft", "energy_above_hull_meV_per_atom": 26, "magnetic_order": "antiferromagnetic"}, "notes_on_the_results": {"notes": ["Every transition is moved up by 0.79 eV, which makes the least direct gap 2.03 eV, as in HSE06. That is also its band gap.", "The transition across r²SCAN+U's least direct gap is weak: its Kane energy 2|p|²/m is 0.06 eV, as a mean over polarisations (0.09 across c and 0.00 along c). No transition at that point up to 3.0 eV higher has a mean Kane energy of 1 eV.", "Some polarisation reaches 1 per μm at 2.03 eV, and at 2.11 eV all of them do, a spread of 0.08 eV. By axis, it is first reached at 2.03 eV across c and 2.11 eV along c.", "Up to 9 eV, the mean ε₂, smoothed by 0.1 eV, has peaks of 6.1 at 3.8 eV, 7.0 at 4.9 eV, 6.0 at 5.5 eV and 4.2 at 7.1 eV.", "Light of 589 nm lies above the direct gap, so the index there is the real part of a complex one, which we haven't tested and which can change fast with the wavelength. The mean index doesn't rise from 656 nm to 486, where it is 2.71 and 2.65, so it has no Abbe number.", "Sunlight (AM1.5G) offers 13.9 mA/cm² above the band gap of 2.03 eV, of which a film 500 nm thick on a mirror, with no reflection at its front, absorbs 13.9. With only the radiative loss of a perfect absorber with that gap, a film's efficiency would be 22.1%.", "The order of its spins splits polarisations that the given structure makes alike, so the spread of the onsets is unsure, and the birefringence may owe something to that order.", "The remaining notes are on the crystal's structure and ground state.", "In its magnetic order, a distortion shifts atoms by up to 0.01 Å, which is averaged out in the structure that is given."]}, "run_times": {"this_property": ["HSE06 single point with band energies (32 atoms, 25 k-points, bands at 6 k-points, spin-polarised): 1.9 min on 32 vCPUs (AMD EPYC).", "r²SCAN+U single point with independent-particle optics (32 atoms, 144 k-points, 306 bands, k·p interpolation between the k-points, spin-polarised): 3.3 min on 16 vCPUs (AMD EPYC).", "r²SCAN+U single point with independent-particle optics (32 atoms, 144 k-points, 1 k-point for the optics, 80 empty bands, spin-polarised): 58 s on 16 vCPUs (AMD EPYC).", "Together these used 2.1 vCPU-hours."]}}